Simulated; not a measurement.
{"material": "Pnma LaLuO₃(100) on P-6m2 WN(10-12)", "what": "A dielectric film's permittivity, and the inverse capacitance of its ideal interface, calculated in r²SCAN+rVV10", "check_against_measurements": "The interface capacitance from this method failed its check against measurements, so it is only an ideal, abrupt interface's and shouldn't be taken for a real device's. On six measured capacitors it did worse than guessing, being about 60 m²/F too low for two of amorphous Al₂O₃, for which sapphire stood in, and from 7 too low to 9 too high for the others. The permittivities were far better than guessing, but also missed the bars that were set beforehand: the static one through a few crystals with soft modes, and the electronic one narrowly.", "cell": {"method": "Both lattices are from r²SCAN+rVV10 in VASP, and the electrode is strained to fit the film. This is the pair's smallest fit, whose faces needn't be those that would grow. The learned potential PET-MAD, with D3's dispersion, relaxed 32 placings and chose the endings and how the two lie. r²SCAN+rVV10 in our DFT code then relaxed the stack to 0.01 eV/Å, within any symmetry that it nearly had, and with the electrode's last 3 Å held where that potential left it. The DFT runs have no spin. It wasn't searched for unstable modes, and nothing tests whether the two would react.", "film": {"bulk_lattice_lengths_A": [5.956, 8.295, 5.778], "atoms": 90, "thickness_between_outer_atoms_A": 25.7, "plane_at_the_interface_before_relaxing": "2 O"}, "electrode": {"bulk_lattice_lengths_A": [2.845, 2.845, 2.888], "atoms": 48, "thickness_between_outer_atoms_A": 9.5, "plane_at_the_interface_before_relaxing": "3 W", "strain_in_the_plane": "+1.2% and −2.8%"}, "shortest_distance_across": "2.01 Å, from the electrode's W to the film's O"}, "definitions": "The permittivity is along the film's normal. For a film of thickness t, 1/C per area is t/(ε ε₀) plus this one interface's inverse capacitance, and a capacitor's other interface adds its own. t counts from where the film would begin if all its atoms had the density of its middle, and each Å by which that plane is moved into the film adds 11.29/ε m²/F. A negative value only means that the film acts thinner than t. The added oxide thickness is the same quantity in Å of SiO₂. The electrode's imperfect screening is included. A small part of that, the Fermi level's rise within its bands, was worked out from its levels outside the program. Here t counts from 0.72 Å above the electrode's highest atom. Our DFT code's own output counts t from the input's dielectric_boundary, midway between the two sides, and lacks that small part, so it prints another value.", "with_relaxed_ions": {"method": "r²SCAN+rVV10, on 5×3 k-points with 0.15 eV of Gaussian smearing. A charged sheet over the film draws in 3×10¹² electrons per cm², and the values come from a straight line through the potential's change in the film. The ions relax in its field, at 0 K, with the film free along its normal and in shear but clamped in its plane. Constant forces cancel those that the first relaxation left.", "program": "Our DFT code (PAW, 500 eV)", "known_error": "The permittivity was a median of 4% from measurements at room temperature, on 39 crystals, but four of the five measured above 30 came out 18 to 110% too high. The inverse capacitance failed its check, and in trials on about 40 stacks a thicker film, a tighter relaxation or an electrode's finer k-mesh moved it by up to 0.8 m²/F, but for one that then fell into another structure.", "warnings": ["Some of these results are doubtful; see the notes after them."], "errors_from_the_lines_bend_and_any_leak_alone": {"permittivity": 1.0, "inverse_capacitance_m2_per_F": 0.3}, "static_permittivity": 25.7, "inverse_interface_capacitance_m2_per_F": -0.7, "added_oxide_thickness_A": -0.3, "notes_on_the_results": {"warnings": ["The gate stack's results may be inaccurate because the permittivity varies by 5.0% near the middle of the film. Use a thicker film of one material."]}}, "with_frozen_ions": {"method": "r²SCAN+rVV10, on 5×3 k-points with 0.15 eV of Gaussian smearing. A charged sheet over the film draws in 3×10¹² electrons per cm², and the values come from a straight line through the potential's change in the film. The ions are frozen.", "program": "Our DFT code (PAW, 500 eV)", "known_error": "The permittivity was 5% too high on average, against 36 measured crystals. This inverse capacitance wasn't compared with measurements. A k-mesh twice as fine moved it by up to 0.3 m²/F on ten electrodes. VASP repeated it within 0.5 on five of the six stacks that had a value in both codes.", "errors_from_the_lines_bend_and_any_leak_alone": {"permittivity": 0.002, "inverse_capacitance_m2_per_F": 0.02}, "electronic_permittivity": 4.44, "inverse_interface_capacitance_m2_per_F": -0.5, "added_oxide_thickness_A": -0.2}, "bulk_crystal": {"method": "The dielectric response of the film's bulk crystal in r²SCAN+rVV10, along the film's normal, at 0 K and in a fixed cell", "program": "our DFT code", "known_error": "Against measurements, the electronic value was 5% too high on average (41 crystals). The static one was a median of 5% off (43), but up to 60% too high where a mode is soft, and over three times too high in rutile.", "warnings": ["Some of these results are doubtful; see the notes after them."], "pressure_at_this_lattice_GPa": 2.5, "static_permittivity": 25.0, "electronic_permittivity": 4.44, "notes_on_the_results": {"warnings": ["The static dielectric tensor may be off by 0.1% because a polar mode is soft. Rerun with .accuracy('high') and without any SCF tolerance, then compare the two tensors."]}}, "structure": {"about": "As relaxed above. The first 90 atoms are the film's.", "cell_in_the_plane_A": [[5.778, 0.0], [0.0, 8.295]], "symbols": "O O La O Lu Lu O La O O O O La O Lu Lu O La O O O O La O Lu Lu O La O O O O La O Lu Lu O La O O O O La O Lu Lu O La O O O O La O Lu Lu O La O O O O La O Lu Lu O La O O O O La O Lu Lu O La O O O O La O Lu Lu O La O O N W N W N W N W N W N W N W N W N W N W N W N W N W N W N W N W N W N W N W N W N W N W N W N W", "positions_A": "3.71 4.00 42.59; 3.71 0.13 42.59; 2.99 6.21 41.94; 0.64 2.06 42.12; 5.66 0.09 41.70; 5.66 4.03 41.70; 5.30 6.21 41.60; 2.88 2.06 41.60; 1.69 4.67 40.56; 1.69 7.75 40.56; 4.74 3.65 39.88; 4.74 0.48 39.88; 0.16 6.21 39.10; 2.21 2.06 39.11; 2.90 0.01 38.79; 2.90 4.12 38.79; 3.59 6.21 38.59; 5.73 2.06 38.41; 1.17 4.66 37.56; 1.17 7.76 37.56; 4.03 3.62 36.94; 4.03 0.51 36.94; 2.82 6.21 36.10; 0.71 2.06 36.05; 0.02 -0.02 35.75; 0.02 4.15 35.75; 5.09 6.21 35.46; 3.00 2.06 35.45; 1.79 4.67 34.58; 1.79 7.75 34.58; 4.68 3.61 33.93; 4.68 0.51 33.93; 0.11 6.21 33.06; 2.22 2.06 33.06; 2.91 -0.01 32.75; 2.91 4.14 32.75; 3.61 6.21 32.44; 5.72 2.06 32.44; 1.14 4.66 31.57; 1.14 7.77 31.57; 4.03 3.61 30.92; 4.03 0.51 30.92; 2.83 6.21 30.05; 0.71 2.06 30.04; 0.02 -0.01 29.74; 0.02 4.14 29.74; 5.10 6.21 29.45; 2.99 2.06 29.43; 1.79 4.66 28.56; 1.79 7.76 28.56; 4.67 3.62 27.92; 4.67 0.51 27.92; 0.10 6.21 27.05; 2.22 2.06 27.02; 2.90 -0.02 26.73; 2.90 4.14 26.73; 3.60 6.21 26.42; 5.71 2.06 26.43; 1.13 4.66 25.56; 1.13 7.76 25.56; 4.03 3.62 24.91; 4.03 0.50 24.91; 2.83 6.21 24.02; 0.69 2.06 24.05; 0.02 -0.01 23.72; 0.02 4.14 23.72; 5.11 6.21 23.36; 2.97 2.06 23.47; 1.83 4.61 22.59; 1.83 7.82 22.59; 4.69 3.60 21.89; 4.69 0.52 21.89; 0.01 6.21 20.94; 2.19 2.06 21.06; 2.89 0.04 20.76; 2.89 4.09 20.76; 3.45 6.21 20.52; 5.69 2.06 20.39; 1.08 4.50 19.62; 1.08 7.92 19.62; 4.06 3.53 18.90; 4.06 0.59 18.90; 2.84 6.21 18.13; 0.56 2.06 17.59; 5.79 8.16 17.79; 5.79 4.26 17.79; 5.10 6.21 18.18; 3.11 2.06 17.26; 2.08 4.37 16.94; 2.08 8.06 16.94; 4.55 7.59 6.00; 3.36 6.21 6.73; 1.25 6.21 7.15; 5.62 4.83 7.77; 3.38 7.59 8.36; 1.93 6.21 9.14; 5.60 6.21 9.49; 4.17 4.83 10.30; 1.97 7.61 10.81; 0.51 6.21 11.59; 4.16 6.21 11.95; 2.73 4.86 12.84; 0.49 7.60 13.22; 4.91 6.21 14.12; 3.02 6.21 14.63; 1.35 4.93 15.15; 4.55 2.06 6.00; 3.36 0.68 6.73; 1.25 0.68 7.15; 5.62 7.59 7.77; 3.38 2.06 8.36; 1.92 0.68 9.14; 5.60 0.69 9.49; 4.17 7.59 10.30; 1.94 2.06 10.83; 0.50 0.69 11.62; 4.16 0.67 11.94; 2.73 7.56 12.84; 0.59 2.06 13.29; 4.87 0.65 14.10; 2.83 0.65 14.36; 1.35 7.49 15.15; 4.55 4.83 6.00; 3.36 3.45 6.73; 1.25 3.45 7.15; 5.62 2.06 7.77; 3.38 4.83 8.36; 1.92 3.44 9.14; 5.60 3.44 9.49; 4.15 2.06 10.33; 1.97 4.82 10.81; 0.50 3.44 11.62; 4.16 3.46 11.94; 2.72 2.06 12.87; 0.49 4.83 13.22; 4.87 3.48 14.10; 2.83 3.47 14.36; 0.45 2.06 15.49"}, "notes_on_the_results": {"warnings": ["At the interface, 1 W of the electrode's atoms lost at least half of their bonds within it."]}, "run_times": ["structure search with the learned potential PET-MAD and D3 (138 atoms): 197 s on 16 vCPUs (AMD EPYC).", "r²SCAN+rVV10 relaxation of the stack in our DFT code (138 atoms): 1,013 s on 16 vCPUs (AMD EPYC).", "r²SCAN+rVV10 gating of the stack with frozen ions in our DFT code (138 atoms): 1,198 s on 16 vCPUs (Intel Xeon).", "r²SCAN+rVV10 gating of the stack with relaxed ions in our DFT code (138 atoms): 2,936 s on 32 vCPUs (AMD EPYC).", "r²SCAN+rVV10 dielectric response of the bulk crystal in our DFT code (20 atoms): 229 s on 16 vCPUs (AMD EPYC)."]}